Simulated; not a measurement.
{"formula": "Pr2Fe17C3", "space_group": "R-3m", "property": "electric field gradients and quadrupole couplings", "method": {"name": "r²SCAN", "program": "our DFT code", "known_error": "In our tests on 74 crystals, none a known magnet or with a U, 83 quadrupole couplings lay typically 10% from the measured ones, but small ones can be far off, and in four salts with nearly degenerate d orbitals Fe's Mössbauer splittings were mostly 1.6 to 3 times too large."}, "notes": ["The gradients are for atoms at rest. Vzz is the tensor's principal value of largest size. A site's number counts its element's sites in the structure's order.", "The gradients are those of the magnetic state, whose order, uneven filling of the orbitals or slight distortion can give a site a gradient or an asymmetry that the structure's symmetry forbids. Where it makes a site's atoms differ, the largest is given.", "In our tests on five metals of lanthanides with 4f in the core, each relaxed in both codes, our DFT code's and VASP's gradients at atoms other than the lanthanide and Pt differed by up to a quarter, and small ones and their asymmetries by more.", "The remaining notes are on the crystal's structure and ground state.", "Pr is calculated as trivalent, with its 4f electrons held in the core, so their moment and levels are left out. Its PAW file is pslibrary's, regenerated with an added f projector that was set by agreement with VASP.", "r²SCAN puts the magnetic metals Cr, Fe and Co too low in energy beside many of their compounds, so one that has been made can seem unstable, most of all where that element is among its competing phases.", "r²SCAN can give a metal moments that are too large, or that the real one lacks, and can choose the wrong order."], "caution": "Some of these results are doubtful; see the notes after them.", "values": {"sites": {"Pr": {"Vzz_1e21_V_per_m2": null}, "Fe1": {"Vzz_1e21_V_per_m2": 0.29, "asymmetry": 0.0}, "Fe2": {"Vzz_1e21_V_per_m2": 5.55, "asymmetry": 0.25}, "Fe3": {"Vzz_1e21_V_per_m2": -2.35, "asymmetry": 0.83}, "Fe4": {"Vzz_1e21_V_per_m2": 5.97, "asymmetry": 0.02}, "C": {"Vzz_1e21_V_per_m2": 0.95, "asymmetry": 0.04, "Vzz_axis": "at 90° to its shortest bond (to Fe)"}}}, "structure": {"cell": {"a": 8.857, "c": 12.535}, "sites": [["Pr", "6c", 0, 0, 0.3445], ["Fe", "6c", 0, 0, 0.0949], ["Fe", "9d", 0.5, 0, 0.5], ["Fe", "18f", 0.2841, 0, 0], ["Fe", "18h", 0.1608, 0.8392, 0.179], ["C", "9e", 0.5, 0, 0]], "relaxed_in": "r²SCAN", "starting_structure": "a calculated one from the Materials Project"}, "ground_state": {"method": "r²SCAN", "program": "our DFT code", "energy_above_hull_meV_per_atom": 70, "magnetic_order_without_4f_moments": "ferromagnetic"}, "notes_on_the_results": {"notes": ["In 10²¹ V/m², Vzz comes out as +15.7 (asymmetry 0.00) at Pr. That isn't given as a value, since the 4f electrons are frozen as a round shell, which leaves out their own gradient.", "Among the atoms of C, Vzz lies along 3 different directions.", "By Löwdin's projections, C's p orbital along the axis of Vzz holds 1.14 electrons, and the two across it 1.20 each on average. These counts move charge from anions to cations, so they compare only between sites with like neighbours, and to about 0.03 electron. In our tests an imbalance of under 0.2 electron followed the gradient poorly.", "At Fe1, Fe2, Fe3 and Fe4, a coarser mesh of k-points may change the gradient by up to a quarter, or by 0.04 × 10²¹ V/m² where it is small.", "Where the asymmetry is near 1, Vzz's sign and axis say little."]}, "run_times": {"this_property": ["Our DFT code, r²SCAN single point with electric field gradients, 2 runs (22 atoms, spin-polarised): 73 s (400 k-points) and 2.7 min (864 k-points) on 16 vCPUs (AMD EPYC).", "Our DFT code, r²SCAN single point (22 atoms, 400 k-points, spin-polarised): 70 s on 16 vCPUs (AMD EPYC).", "Together these used 81 vCPU-minutes."]}}